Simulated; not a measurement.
{"formula": "K4HfSe4", "space_group": "P4_2/nmc", "property": "electric field gradients and quadrupole couplings", "method": {"name": "r²SCAN+rVV10", "program": "dft", "known_error": "In our tests on 74 crystals, 83 quadrupole couplings of various elements lay typically 10% from the measured ones, and within 25% four times in five, though small ones can be far off."}, "notes": ["The gradients are for atoms at rest. Vzz is the tensor's principal value of largest size. A coupling is the size of eQVzz/h, for the isotope's tabulated quadrupole moment Q (Stone, IAEA, INDC(NDS)-0833, 2021).", "Spin–orbit coupling is left out, which can move the gradients at and beside Hf. In our tests it moved some heavy elements' by next to nothing, and Bi's in Bi₂Se₃ by over half.", "The remaining notes are on the crystal's structure and ground state.", "The gap in r²SCAN+rVV10 is typically 20 to 30% too narrow, by our tests."], "caution": "Some of these results are doubtful; see the notes after them.", "values": {"sites": {"K": {"Vzz_1e21_V_per_m2": -0.9, "asymmetry": 0.91, "Vzz_axis": "at right angles to c", "isotope": "39K", "quadrupole_coupling_size_MHz": 1.31, "highest_NQR_line_MHz": 0.743}, "Hf": {"Vzz_1e21_V_per_m2": 0.38, "asymmetry": 0.0, "isotope": "177Hf", "quadrupole_coupling_size_MHz": 30.8, "highest_NQR_line_MHz": 6.6}, "Se": {"Vzz_1e21_V_per_m2": 1.99, "asymmetry": 0.64}}}, "structure": {"origin_choice": 2, "cell": {"a": 9.177, "c": 7.269}, "sites": [["K", "8g", 0.25, 0.0269, 0.6037], ["Hf", "2a", 0.75, 0.25, 0.75], ["Se", "8g", 0.25, 0.5281, 0.0505]], "relaxed_in": "r²SCAN+rVV10", "starting_structure": "a calculated one from the Alexandria database"}, "ground_state": {"method": "r²SCAN+rVV10", "program": "dft", "energy_above_hull_meV_per_atom": 6, "magnetic_order": "none"}, "notes_on_the_results": {"notes": ["Where the asymmetry is near 1, Vzz's sign and axis say little.", "The remaining notes are on the crystal's structure and ground state.", "The crystal lies 6 meV per atom above another structure of this formula, one built by analogy with a form of K₄SnSe₄, in space group Pnma."]}, "run_times": {"this_property": ["r²SCAN+rVV10 single point with electric field gradients (18 atoms, 72 k-points): 2.5 min on 4 vCPUs (Intel Xeon)."]}}